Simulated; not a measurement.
{"formula": "CoAu2InO6", "space_group": "C2/c", "property": "relaxed structure and formation energy", "method": {"name": "r²SCAN+U (U = 2.3 eV on Co)", "program": "our DFT code", "known_error": "On oxides and halides with a U in our tests, it missed measured formation enthalpies by 0.03 eV per atom and volumes by 1% on average. Its competing phases and elements may have used any of our builds. Put on one zero, their energies agreed within 0.13 meV per atom in nine of ten, but about one magnetic run in fifty ended in another state."}, "notes": ["A learned potential took the relaxation's first steps, and DFT finished it. No distortion of lower symmetry was looked for, except any that an order of spins or orbitals brings, so the crystal may be unstable against one.", "The values with spin–orbit coupling rest on a further run, with no atom moved. All the others leave it out. In our tests on six compounds, our DFT code and VASP differed by 0.01 eV per atom on average in the coupling's effect on the formation energy.", "The hull is built from a list of measured and predicted phases of these elements, in the same method. Most of those were relaxed by a learned potential and then loosely by DFT, which in a few left the potential's cell as it was.", "The energies of the metals with a U, and of O₂, F₂ and Cl₂, each have a shift that is fitted to measured formation enthalpies.", "A label such as O1 counts that element's sites, in the structure's order.", "Our list of phases has no other structure of this formula, so none was compared.", "In a compound of low-spin Fe, Co or Ni without moments, the gap in r²SCAN+U can be too wide as well as too narrow."], "values": {"formation_energy_eV_per_atom": -0.848, "energy_above_hull_meV_per_atom": 80, "band_gap_eV": 1.28, "gap_is_direct": true, "least_direct_gap_eV": 1.28, "density_g_per_cm3": 9.63, "volume_Å3_per_atom": 11.44, "magnetic_order": "none", "formation_energy_with_spin_orbit_eV_per_atom": -0.865, "band_gap_with_spin_orbit_eV": 1.24, "least_direct_gap_with_spin_orbit_eV": 1.24, "dimensions_of_bonding": 3, "is_polar": false, "nearest_neighbours_Å": {"Co–O": 1.9, "Au–O": 1.98, "In–O": 2.15}, "neighbours": {"Co": "6 O (2 at 1.90, 2 at 1.94 and 2 at 1.99 Å) [CoO₆ octahedron, angles 74 to 102°]", "Au": "5 O (4 at 1.98 to 2.00 and 1 at 2.83 Å) [AuO₄ square, angles 78 to 102°; 1 more O at 2.95 Å]", "In": "8 O (6 at 2.15 to 2.32 and 2 at 2.83 Å)", "O1": "1 Co at 1.90 Å, 1 Au at 1.99 Å and 2 In at 2.15 and 2.83 Å", "O2": "2 Co at 1.94 and 1.99 Å, 1 Au at 2.00 Å and 1 In at 2.32 Å", "O3": "3 Au (1 at 1.98, 1 at 2.00 and 1 at 2.83 Å) and 1 In at 2.18 Å"}, "shortest_distances_of_other_pairs_Å": {"Au–Au": 3.05, "Co–Co": 3.13, "Co–In": 3.26, "Au–In": 3.34, "Co–Au": 3.46, "In–In": 3.52}, "lowest_mixture_of_other_formulas": [{"formula": "Au3InO6", "space_group": "C2/m", "share_of_atoms": 0.667, "formation_energy_eV_per_atom": -0.691, "structure_is_from": "our own calculations"}, {"formula": "Co3O4", "space_group": "Fd-3m", "share_of_atoms": 0.233, "formation_energy_eV_per_atom": -1.309, "structure_is_from": "the Materials Project"}, {"formula": "In2O3", "space_group": "Ia-3", "share_of_atoms": 0.083, "formation_energy_eV_per_atom": -1.94, "structure_is_from": "the Materials Project"}, {"formula": "O2", "share_of_atoms": 0.017}], "energy_above_that_mixture_meV_per_atom": 80}, "structure": {"cell": {"a": 11.882, "b": 7.233, "c": 5.523, "beta": 105.43}, "sites": [["Co", "4e", 0, 0.1022, 0.25], ["Au", "8f", 0.2491, 0.356, 0.2608], ["In", "4e", 0, 0.6515, 0.25], ["O", "8f", 0.0794, 0.3004, 0.1425], ["O", "8f", 0.0806, 0.0883, 0.6147], ["O", "8f", 0.1788, 0.3938, 0.7317]], "relaxed_in": "r²SCAN+U (U = 2.3 eV on Co)", "before_relaxation": {"source": "a calculated one from the Alexandria database", "space_group": "C2/c", "cell": {"a": 12.056, "b": 7.336, "c": 5.621, "beta": 105.77}, "sites": [["Co", "4e", 0, 0.1022, 0.25], ["Au", "8f", 0.2491, 0.3557, 0.2622], ["In", "4e", 0, 0.6525, 0.25], ["O", "8f", 0.0782, 0.3011, 0.1446], ["O", "8f", 0.0795, 0.0888, 0.6148], ["O", "8f", 0.1785, 0.3937, 0.7361]]}}, "notes_on_the_results": {"notes": ["Through its 6 O, Co shares edges with 2 Co and 4 In, and corners with 6 Au. Through its 5 O, Au shares edges with 1 Au and 3 In, and corners with 3 Co and 4 Au (Au–O–Au 90 to 131°). Through its 8 O, In shares edges with 4 Co, 6 Au and 2 In.", "The formation energy is relative to Co's fitted energy, fcc Au, tetragonal In and O₂'s fitted energy.", "This is the lowest state found from six collinear starts. With the two compared states relaxed and with the full k-points, this state lies 241 meV per Co below parallel spins. Of the final runs with clear moments, the lowest is antiferromagnetic, with moments of up to 3.0 μB, and lies 159 meV per Co above the ground state.", "Occupations of the d shells' natural orbitals, out of 1 for each spin, with U = 2.3 eV on Co: Co, 0.99 × 2, 0.98, 0.34, 0.32 in both spins.", "A run that starts from free atoms' orbitals, with high parallel spins, ends instead in another insulating state with moments of 3.0 μB. That lies 46 meV per atom above the lowest state that a search of the orbitals finds, with both on a starting guess that a learned potential had relaxed and DFT hadn't.", "The band gap is direct, at Γ."]}, "run_times": {"relaxation_and_ground_state": ["The learned potential PET-OMat, first guess at the structure, which DFT may not use (20 atoms): 9 s on 4 vCPUs (AMD EPYC).", "Our DFT code, r²SCAN+U single point, 18 runs (20 atoms): from 12 s (30 k-points, light settings) to 1.8 min (48 k-points, spin-polarised) on 4 vCPUs (Intel Xeon), summing to 19 min.", "Our DFT code, r²SCAN+U single point, 10 runs: from 14 s (20 atoms, 175 k-points) to 2.5 min (20 atoms, 432 k-points, spin-polarised) on 16 vCPUs (Intel Xeon), summing to 12 min.", "Our DFT code, r²SCAN+U search for the lowest filling of the orbitals, 2 runs (20 atoms, 12 k-points, spin-polarised, light settings): 12 to 16 min each on 4 vCPUs (Intel Xeon).", "Our DFT code, r²SCAN+U relaxation, 4 runs (20 atoms): from 28 s (48 k-points, spin-polarised, 7 steps) to 1.7 min (75 k-points, spin-polarised, 8 steps) on 16 vCPUs (Intel Xeon), summing to 3.6 min.", "Our DFT code, r²SCAN+U single point with band energies, 2 runs (20 atoms, 175 k-points): 15 s (bands at 5 k-points) and 19 s (bands at 96 k-points) on 16 vCPUs (Intel Xeon).", "Our DFT code, r²SCAN+U+SOC single point with band energies (20 atoms, 30 k-points, bands at 11 k-points): 26 s on 16 vCPUs (Intel Xeon).", "Together these used 7.6 vCPU-hours."]}}